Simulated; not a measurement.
{"formula": "Sc3Cu4Si4", "space_group": "Immm", "property": "surface energy and work function", "of": {"face": "(0 0 1)", "terminations": ["Sc, with 2 Cu at 0.59 Å beneath it as cut", "ScSi2, with Sc at 1.65 Å beneath it as cut"]}, "method": {"name": "r²SCAN on a slab", "program": "dft", "known_error": "In our r²SCAN tests, work functions were 0.2 eV too low on average and up to 0.7 (37 faces of 16 crystals), and five elements' mean surface energies within 21% of measurement; compounds' are untested."}, "notes": ["The surface stress is rough: in our test on one face of a metal, it went from 0.8 to 1.9 N/m with the mesh and the thickness.", "The cut breaks 19.9 Sc–Si (2.82 to 2.83 Å), 15.9 Sc–Cu (3.23 Å), 11.9 Sc–Sc (3.30 to 3.59 Å) and 7.9 Cu–Si (2.36 Å) bonds per nm², for the two new faces together.", "The slab's two sides differ, so its energy and stress are their means, and any pair of numbers is in the order of the terminations.", "The slab is bare and stoichiometric. A learned potential (PET-OMat) chose its cut and starting positions, from which r²SCAN relaxed it, with its middle held. A reconstruction may have been missed, and no other thickness was tried."], "structure": {"cell": {"a": 3.941, "b": 6.388, "c": 13.025}, "sites": [["Sc", "2a", 0, 0, 0], ["Sc", "4j", 0.5, 0, 0.3735], ["Cu", "8l", 0, 0.3059, 0.3283], ["Si", "4h", 0, 0.1871, 0.5], ["Si", "4i", 0, 0, 0.2167]], "relaxed_in": "r²SCAN", "starting_structure": "a calculated one from the Materials Project", "slab": {"atoms": 22, "thickness_A": 13.0, "surface_cell": {"a": 3.94, "b": 6.39, "gamma": 90.0}}}, "values": {"mean_surface_energy_J_per_m2": 1.83, "work_function_eV": [3.01, 4.63], "mean_tensile_surface_stress_averaged_over_directions_N_per_m": 1.6, "outer_atoms_move_out_from_slab_middle_A": [{"Sc": -0.09}, {"Sc": -0.04, "Si": 0.04}]}, "ground_state": {"method": "r²SCAN", "program": "dft", "energy_above_hull_meV_per_atom": 0, "magnetic_order": "none"}, "notes_on_the_results": {"notes": ["Another cut of this face gives 1.75 J/m², as the mean of its two sides."]}, "run_times": {"this_property": ["The learned potential PET-OMat, first guess at the structure, which DFT may not use (11 atoms): 8 s on 4 vCPUs (AMD EPYC).", "The learned potential PET-OMat, screening and relaxations of candidate slabs, 3 runs (at most 112 atoms): from 40 s (1 face) to 3.3 min (13 faces) on 16 vCPUs, summing to 4.7 min.", "r²SCAN relaxation in a fixed cell, 4 runs (cell with vacuum, 5 steps): from 44 s (44 atoms, 25 k-points) to 93 s (55 atoms, 20 k-points) on 16 vCPUs (AMD EPYC), summing to 4.7 min.", "r²SCAN single point, 8 runs: from 35 s (22 atoms, 126 k-points, cell with vacuum) to 1.8 min (55 atoms, 48 k-points, cell with vacuum) on 16 vCPUs (AMD EPYC), summing to 8.9 min.", "Together these used 4.9 vCPU-hours.", "These runs were for 4 cuts of its faces together."]}}